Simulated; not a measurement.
{"formula": "WCoRu2", "space_group": "P4/mmm", "property": "relaxed structure and formation energy", "method": {"name": "r²SCAN", "program": "dft", "known_error": "On magnetic metals in our tests, it missed measured formation enthalpies by 0.08 eV per atom and volumes by 2% on average. Its competing phases and elements may have used any of our builds. Put on one zero, their energies agreed within 0.13 meV per atom in nine of ten, but about one magnetic run in fifty ended in another state."}, "notes": ["A learned potential took the relaxation's first steps, and DFT finished it. No distortion of lower symmetry was looked for, except any that an order of spins or orbitals brings, so the crystal may be unstable against one.", "The values with spin–orbit coupling rest on a further run, with no atom moved and the spins started along c. All the others leave it out.", "The hull is built from a list of measured and predicted phases of these elements, in the same method. Most of those were relaxed by a learned potential and then loosely by DFT, which in a few left the potential's cell as it was.", "In our tests the cohesive energies of 22 transition metals missed by 0.4 eV per atom on average, and a compound carries its elements' errors in proportion.", "The states at the Fermi level are averaged over about 0.1 eV.", "The formation energy is relative to bcc W, ferromagnetic fcc Co (lower in r²SCAN than its usual form) and hcp Ru.", "Our list of phases has no other structure of this formula, so none was compared.", "r²SCAN puts the magnetic metals Cr, Fe and Co too low in energy beside many of their compounds, so one that has been made can seem unstable, most of all where that element is among its competing phases. In our tests, the formation energies of CoSb, Co₂P, Zr₂Co, HfCo₂, FeGe, FeSi and Cr₃Si lay about 0.1 to 0.2 eV per atom above measured ones, but those of Pt's alloys with Cr or Fe (CrPt₃, FePt, FePt₃ and Fe₃Pt) lay about as far below.", "r²SCAN can give a metal moments that are too large, or that the real one lacks, and can choose the wrong order."], "caution": "Some of these results are doubtful; see the notes after them.", "values": {"formation_energy_eV_per_atom": 0.052, "energy_above_hull_meV_per_atom": 86, "cohesive_energy_eV_per_atom": 6.27, "band_gap_eV": 0.0, "states_at_fermi_level_per_eV_per_atom": 0.76, "unenhanced_sommerfeld_coefficient_mJ_per_K2_per_mol_of_atoms": 1.8, "density_g_per_cm3": 13.9, "volume_Å3_per_atom": 13.29, "magnetic_order": "antiferromagnetic", "kind_of_order_is_decided_in_this_method": false, "net_moment_μB_per_formula_unit": 0.0, "formation_energy_with_spin_orbit_eV_per_atom": 0.057, "band_gap_with_spin_orbit_eV": 0.0, "states_at_fermi_level_with_spin_orbit_per_eV_per_atom": 0.76, "dimensions_of_bonding": 3, "is_polar": false, "nearest_neighbours_Å": {"Co–Ru": 2.65, "W–Ru": 2.65}, "neighbours": {"W": "8 Ru at 2.65 Å and 4 Co at 2.67 Å [cuboctahedron]", "Co": "8 Ru at 2.65 Å and 4 W at 2.67 Å [cuboctahedron]", "Ru": "4 W at 2.65 Å, 4 Co at 2.65 Å and 4 Ru at 2.67 Å [cuboctahedron]"}, "shortest_distances_of_other_pairs_Å": {"W–W": 3.72, "Co–Co": 3.72}, "lowest_mixture_of_other_formulas": [{"formula": "WRu3", "space_group": "P6_3/mmc", "share_of_atoms": 0.667, "formation_energy_eV_per_atom": -0.051, "structure_is_from": "the Materials Project"}, {"formula": "Co", "share_of_atoms": 0.25}, {"formula": "W", "share_of_atoms": 0.083}], "energy_above_that_mixture_meV_per_atom": 86}, "structure": {"cell": {"a": 3.78, "c": 3.721}, "sites": [["W", "1a", 0, 0, 0], ["Co", "1c", 0.5, 0.5, 0], ["Ru", "2e", 0, 0.5, 0.5]], "relaxed_in": "r²SCAN", "before_relaxation": {"source": "a calculated one from the Alexandria database", "space_group": "P4/mmm", "cell": {"a": 3.804, "c": 3.749}, "sites": [["W", "1a", 0, 0, 0], ["Co", "1c", 0.5, 0.5, 0], ["Ru", "2e", 0, 0.5, 0.5]]}}, "notes_on_the_results": {"notes": ["The magnetic order is undecided, since the lowest states are too close to rank with confidence.", "In its magnetic order, a distortion strains the crystal by up to 0.3%, which is averaged out in the structure that is given."]}, "run_times": {"relaxation_and_ground_state": ["The learned potential PET-OMat, first guess at the structure, which DFT may not use (4 atoms): 12 s on 4 vCPUs (AMD EPYC).", "r²SCAN single point, 12 runs: from 5 s (4 atoms, 588 k-points, light settings) to 19 s (8 atoms, 320 k-points, spin-polarised, light settings) on 4 vCPUs (AMD EPYC), summing to 2.0 min.", "r²SCAN single point, 2 runs (spin-polarised): 32 s (8 atoms, 2,000 k-points) and 46 s (16 atoms, 216 k-points, light settings) on 16 vCPUs.", "r²SCAN relaxation (4 atoms, 686 k-points, spin-polarised, 5 steps): 16 s on 4 vCPUs (AMD EPYC).", "r²SCAN relaxation, 3 runs (spin-polarised): from 18 s (4 atoms, 3,888 k-points, 4 steps) to 67 s (8 atoms, 2,000 k-points, 11 steps) on 16 vCPUs, summing to 1.7 min.", "r²SCAN single point (8 atoms, 300 k-points, spin-polarised, light settings): 27 s on 4 vCPUs (AMD EPYC).", "r²SCAN single point with band energies (8 atoms, 2,000 k-points, bands at 342 k-points, spin-polarised): 43 s on 16 vCPUs (AMD EPYC).", "r²SCAN single point with density of states (8 atoms, 160 k-points, 1,280-point k-mesh for the density of states, spin-polarised): 14 s on 16 vCPUs (AMD EPYC).", "r²SCAN+SOC single point with density of states (8 atoms, 160 k-points, 1,280-point k-mesh for the density of states): 31 s on 16 vCPUs (AMD EPYC).", "Together these used 83 vCPU-minutes."]}}